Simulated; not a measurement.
{"film": "Ru", "face": "Ru(10-11)", "precursor": "Ru(dmbd)(CO)3", "co_reactants": ["NH3"], "abbreviations": {"dmbd": "2,3-dimethylbutadiene, C6H10"}, "about": "A calculated cycle of thermal atomic layer deposition (ALD), in growth on one face of the film itself, so it says nothing of nucleation on another material. Its values are calculated, and use a measurement only where they say so. The precursor and the process may never have been tried, and volatility wasn't calculated. * marks an adsorbed species, (g) a gas and (s) a solid. Formulas show which atoms are joined, and no multiple bonds.", "caveat": "In rev-vdW-DF2's tests of this slab with Cl, CO and an adatom, a finer k-mesh than the energies' moved an energy of adsorption by up to 0.02 eV (1.0%), a wider cell (where the site was the same) by 0.008 eV (0.4%), and more held layers by 0.09 eV (4.8%), where the percentages are of those energies' mean size.", "series": ["Thermal ALD on Ru(10-11) with NH3, in which the metal's precursor changes", "Thermal ALD on Ru(10-11) from Ru(dmbd)(CO)3, in which the co-reactant changes", "Thermal ALD from Ru(dmbd)(CO)3 and NH3, in which the film or its face changes"], "conditions": "Ru(dmbd)(CO)3 at 10 Pa for 2 s, then NH3 at 100 Pa for 10 s, each followed by 5 s in vacuum.", "method": {"slab": "The slab was cut from the crystal at rev-vdW-DF2's lattice (a = 2.711, c = 4.276 Å), and is 6.5 Å thick, with its lowest 50% of atoms held. In rev-vdW-DF2 its surface energy is 10% above that of the lowest face that was tried, (0001).", "dft": "Plane-wave PAW DFT in our DFT code. Each adsorbed fragment and each step was calculated alone on a slab about 11 to 14 Å wide. Learned potentials proposed poses and paths, and rev-vdW-DF2 gave the structures and the adsorbates' harmonic vibrations. r²SCAN+rVV10, optB88-vdW and RPBE are single points on those. optB88-vdW is close kin to rev-vdW-DF2, so their agreement shows little. RPBE has no dispersion, and can leave a molecule unbound on those structures, which acts as a false barrier to its landing, so its kinetics means little for bulky precursors.", "network": "The steps were listed by rule: the loss of each ligand, the scissions of small fragments, chosen transfers of H and of ligands, and the ways to volatile products. A step outside that list may be faster. A metal complex or silane that any of our cycles doses is taken only in the pose in which it lands, even where a step makes it on the face. Some have a form that is lower by 0.2 to about 2 eV, so such a step can be far too slow. A larger ligand breaks down only by the one or two routes that a rough search with the learned potential PET-MAD found easiest, and takes H in one order. That choice matters: for one Ru precursor, adding other cycles' carbon fragments cut the growth 7 to 600 times, and the precursor's own deposition thousands of times.", "rates": "Harmonic transition-state theory, on the adsorbates' own modes less a saddle's lowest, with those under 50 cm⁻¹ raised to that, and ideal gases with their full entropy. There's no tunnelling, and equivalent paths count once. Diffusion and a molecule's landing in its adsorbed state are assumed to have no barrier. An atom joins or leaves a solid, with no barrier, as a bare adatom. On a flat face a lone one usually lies well above the solid, so the last ligand may leave more easily at a real step or island. A metal atom can also do so with one of the face's O, as at a kink, and in a further run with one halogen. Either can give etching, which may or may not be real. Where DFT's layers of a compound film's own elements, or of Al or Zn, gather into islands, atoms also pass straight between those and the solids, which can speed etching as well as growth, though a step's values are a lone adatom's. Other atoms first have to leave theirs.", "simulation": "Our own mean-field rate equations, with 15 sites a nm² and nothing fitted to measurements, ran from the clean face for up to 100 cycles. Residues can go on building up for thousands, so even a growth that isn't marked as still changing may later fall, or stop. By-products never return, one with a metal, Si or B but no C or H leaves no faster than its vapour pressure in that functional allows (where it isn't also a reactant, and the calculated solids and 100 Pa of O2 can make it up; RPBE's is often many powers of ten above the others', and can give false etching), and the face keeps its structure. In a cycle, residues stay on top and block the face, and a solid that their chemical potentials favour is only noted. The precursor was also run by itself, on the steps that all its cycles on this face share, and once more with its metal's carbides, nitrides, oxides and phosphides free to grow and one atomic layer of the film within reach. Any carbon of its own can also become graphite, with no barrier, in a third such run, and in no other. In those three its own O, and its N except on a nitride, are crowded as its other fragments are. No other solid has a surface of its own, so the model can miss the growth of an oxide that ends a real window. The cycles ended sooner only where they repeated exactly, or were very slow to integrate. Any others are marked as still changing if their deposit varied by over 5% plus 0.005 atoms a nm² in the last 30, unless they swing. A swing's mean can depend on the time steps. Bare foreign adatoms that are under 1e-20 a site name no solid, unless the face also holds islands of them, or bare carbon chains.", "crowding": "A fragment's binding weakens as in DFT's layers of it, or of one with the same two or more atoms other than H, and steeply beyond the densest, which a small cell can make too sharp for a large ligand. Any other, and NH3, is raised by the layer's spreading pressure times its van der Waals footprint, and if it's volatile by at most its binding. Any attraction in DFT's layers is left out, unless single atoms gather into islands. A gas with a calculated vapour pressure counts as volatile above 1e-4 Pa, a sharp switch that can itself start or stop the growth. Only this cycle's own layers lend their curves, so another cycle on this face may crowd the same fragment differently. A molecule that may lie on top of the layer takes almost no room, so one that evaporates slowly can pile up past a layer. A metal complex's saddle is raised as its reactants are, and any other by the mean of its two sides. There are no hydrogen bonds between unlike species, so NH3 and H2O are hindered too much. In 5678 of our rev-vdW-DF2 calculations of a fragment or a saddle in a layer of another, made after this rule was chosen, the mean rise was 0.52 eV, and 0.80 eV by this rule, whose mean error was 0.50 eV (77% of the rises' mean size). 40% of those layers were of O, CO, Cl or F, and 75% on pure metals. A full layer can jam, since a step's products need their whole size in it, which can give a false lack of growth. Growth can be very sensitive to those sizes: making one residue 7% smaller cut one cycle's a hundredfold, and giving fragments that differ only in H their own sizes, in place of one, moved some onsets by over 200 K, in several functionals alike. The model also assumes that H crowds only H, that bare metal atoms crowd only each other, that a co-reactant's own O, N, halogen, Si, B, Al or Zn species crowd only each other (but for O beside a halide or oxide precursor), and that all the rest crowd each other. In DFT's layers those groups do crowd each other. The assumption stands in for a real layer's defects and for reactions on top of it, so the groups' amounts can add up to more than a real face holds. One further run has a single group. Where a layer was calculated in two cells, and its lone fragment binds more strongly in the wider one than in the narrower, that gain is left out, as is any smaller repulsion."}, "checks_against_measurements": ["This model missed our pass mark against published processes (70% of each outcome right, and temperatures within 50 K, better than guessing their median and 75% in order). So did an earlier version, whose cases guided its changes. It ran at its own doses, on flat faces, and is fitted to no case, but wasn't built blind to any. Growth counted, self-limited or not, at any temperature that the paper tried, unless one foreign solid stayed favoured. The figures are rev-vdW-DF2's. Its new cases are too few for a pass. Of 6 processes that grew the metal, it grew it in 3, but all of those are just old cases with one more dose. In 6 that grew an oxide or a nitride, it grew no metal, but nothing else either. For 7 precursors, its temperatures of decomposition were a mean 219 K from the published ones (42% of the absolute temperature; +162 K with its sign), or 120 K (23%; +40 K) if their carbon can become graphite, against 85 K for guessing their median. Many of the published ones are only upper bounds, and one is disputed. On the old cases, which are no test of the changes, it grew the metal in 19 of the 24 that did (RPBE in 4, and rev-vdW-DF2 in 2 if every adsorbate crowds every other), and wrongly in 3 of the 11 that didn't. It was off by 78 K (16%; +58 K) in 18 lowest reported temperatures of growth, against 47 K for guessing, and by 267 K (50%; +255 K) in 8 of decomposition, or 126 K (24%; +37 K) with graphite, against 86 K. Temperatures outside 50 to 650 °C count as those ends, and without graphite 9 of the 15 precursors didn't decompose below 650 °C. Most of the processes that grew the metal burn the ligands of Ru, Rh or Ir, and none confirms the model's growth from a chloride, or of a silicide or an aluminide.", "The model also missed our pass mark on published processes for Co, Cu, Ni, Pt, W and four nitrides, with no silicide or aluminide among them. They were listed beforehand, but the model was then changed after runs on closely related cycles, and a few weren't calculated. In rev-vdW-DF2 it grew the metal in 13 of 15 that did (7 if every adsorbate crowds every other, and 4 in RPBE), though two of those were only a Cu precursor's own decomposition. The count stayed at 13 until more of nitrogen's steps were added, which made it 14, but that came after these results had been seen, so the gain is no test. It grew the metal in just 2 of 12 more that had been set aside as poorer tests. It grew a conducting nitride in 2 of 10 that did, and only from 450 °C. Of 28 that gave an oxide, another nitride or nothing, it wrongly grew the conductor in 11 (4 with that crowding), and nothing in 14. With O₂ or O₃ as the only co-reactant, all 12 processes of Co, Cu, Ni and W really gave oxides, but it gave the metal in 7. It was off by a mean 122 K (23% of the absolute temperature; +89 K with its sign) in 11 lowest reported temperatures of growth, most of all on the nitrides, against 79 K for guessing their median. In 11 temperatures of decomposition, many only bounds and none on Cu or Ni, it was off by 264 K (51%; +264 K), or 135 K (26%; +84 K) with graphite, against 66 K. Those figures count as 650 °C the 2 that didn't grow below that, and the 7 that didn't decompose (1 with graphite).", "Against the tabulated enthalpies of 26 whole reactions of 12 precursors (halides, carbonyls and RuO₄), for each molecule of precursor, the mean absolute error was 1.57 eV (47% of the mean size) in rev-vdW-DF2, 1.59 (47%) in r²SCAN+rVV10, 1.94 (57%) in optB88-vdW and 1.76 (52%) in RPBE. Every one was too far uphill in every method, so the methods' spread doesn't show this error. VASP repeated three of them in all but RPBE, and was a further 0.05 to 0.36 eV uphill (2% to 13% of the error). In rev-vdW-DF2, 93 differences between them of over 0.3 eV (5.1 on average) were 15% off, and 95% had the right sign. So rev-vdW-DF2 missed our pass mark (0.5 eV and 15%). For 3 that burn two precursors' ligands, the mean absolute error was 5.53 eV (8.9% of the mean size) in rev-vdW-DF2, 4.46 (7.1%) in r²SCAN+rVV10, 5.67 (9.1%) in optB88-vdW and 4.88 (7.8%) in RPBE. So rev-vdW-DF2 missed our pass mark (the same).", "Against 15 barriers of small molecules on Ru, Rh, Ir and NiAl, derived from measurements (three are those of functionals that match molecular beams, one of them RPBE), the mean absolute error was 0.41 eV (46% of the mean size) in rev-vdW-DF2, 0.50 (55%) in r²SCAN+rVV10, 0.35 (39%) in optB88-vdW and 0.16 (18%) in RPBE. On average rev-vdW-DF2 put the 7 from the gas 0.56 eV (77%) too low, the 5 splittings on the surface 0.29 eV (31%) too low and the 3 recombinations 0.28 eV (22%) too high. In rev-vdW-DF2, 29 differences between them of over 0.2 eV (0.87 on average) were 58% off, and 86% had the right sign. So rev-vdW-DF2 missed our pass mark (0.2 eV and 25%, with differences under 50% off and 85% right in sign). RPBE met it. Trends between faces are barely tested. No measured case had a halogen, a precursor or a large ligand, or was on Mo or a silicide.", "Against 9 binding energies of H, O and small molecules on Ru, Rh and Ir, derived from measurements, the mean absolute error was 0.33 eV (29% of the mean size) in rev-vdW-DF2, 0.49 (43%) in r²SCAN+rVV10, 0.33 (29%) in optB88-vdW and 0.29 (25%) in RPBE. In rev-vdW-DF2, all of them were too strong. RPBE's error is mostly that of NH₃ and two alkanes, which it binds too weakly or not at all. In rev-vdW-DF2, 7 differences between them of over 0.2 eV (0.61 on average) were 25% off, and 100% had the right sign. So rev-vdW-DF2 missed our pass mark (0.2 eV and 25%, with differences under 50% off and 85% right in sign). Trends between faces are barely tested. No measured case had a halogen, a precursor or a large ligand, or was on Mo or a compound."], "this_network": {"fragments": 74, "steps": {"with a saddle": 108, "with no saddle on their lowest proposed path": 2, "with an estimated top": 2}, "layers": 17}, "how_steps_are_given": "Each functional's list is the reaction energy and the barrier (electronic, in eV), and log10 of the rate constant per second at 200, 300 and 400 °C. All are for the bare face, and count from reactants that lie apart, so crowding changes them. A rate is the constant times each reactant's coverage, and a landing's is for one site at its dose's pressure. The bonds and the prefactor are rev-vdW-DF2's, and the prefactor goes with the electronic barrier at 300 °C. The lists of fastest steps rank only scissions, chosen transfers and desorption, and not additions or most other reverse steps, which may be faster.", "cycle": {"simulation": "rev-vdW-DF2's at 400 °C", "outcome": "self-limited growth", "its last cycle's balance for each Ru atom, to two figures, without traces but with side reactions, which an endless supply of gas can make huge": "Ru(dmbd)(CO)3(g) + 190 NH3(g) → Ru(s) + 0.078 dmbd(g) + 5.5 HCN(g) + 3 CO(g) + 280 H2(g) + 91 N2(g)", "route": "One closed route along that cycle's net flows, for one unit of Ru. Others run beside it, so its net reaction needn't be the balance.", "net": {"reaction": "Ru(dmbd)(CO)3(g) + 6 NH3(g) → Ru(s) + 6 HCN(g) + 3 CO(g) + 11 H2(g)", "electronic energy, and free energy at 200, 300 and 400 °C with each gas at 1 bar, in eV": {"rev-vdW-DF2": [16.32, 5.31, 3.57, 1.82], "r²SCAN+rVV10": [18.08, 7.07, 5.34, 3.58], "optB88-vdW": [15.61, 4.6, 2.87, 1.11], "RPBE": [15.17, 4.16, 2.42, 0.66]}, "agreement": "The functionals agree on the sign at 300 °C, where they differ by up to 2.92 eV, or 82% of its mean size.", "by_other_methods": {"about": "Enthalpy at 298 K, partly from measurement. The gases and the solid's free atoms are in each method, in Gaussians, with rev-vdW-DF2's vibrations. The atoms condense by their elements' measured enthalpies of sublimation (CRC Handbook, 2000), and a compound forms from its elements in rev-vdW-DF2. It has no spin–orbit coupling, whose lowering of a heavy atom would put deposition further downhill. No rate or simulation uses it. Against the tabulated enthalpies of 12 reductions of gaseous halides and oxides by H₂, the mean absolute error was 0.46 eV (20% of the mean size) in ωB97M-V, 0.55 (23%) in ωB97M(2) and 0.35 (15%) in CCSD(T). So ωB97M-V missed our pass mark (0.5 eV and 15%). On the 26 reactions by which the slabs' methods were checked, the mean absolute error was 0.72 eV (21% of the mean size) in ωB97M-V, 0.85 (25%) in ωB97M(2) and 0.32 (9.4%) in CCSD(T). On the 3 that burn ligands, the mean absolute error was 1.68 eV (2.7% of the mean size) in ωB97M-V, 1.68 (2.7%) in ωB97M(2) and 0.32 (2.1%) in CCSD(T) (on the 1 that gave a value). No scored case had Rh or Ir.", "enthalpy_at_25_°C_eV": {"CCSD(T)": 12.42, "ωB97M-V": 12.8, "ωB97M(2)": 13.2}}}, "doses": [{"dose": "Ru(dmbd)(CO)3", "sum": "Ru(dmbd)(CO)3(g) → Ru(s) + 2 CHCC* + 3 CO(g) + 4 H2(g)", "steps": [{"step": "Ru(dmbd)(CO)3(g) → Ru(dmbd)(CO)3*", "rev-vdW-DF2": [-4.44, 0.0, 3.7, 3.7, 3.6], "r²SCAN+rVV10": [-5.17, 0.0, 3.7, 3.7, 3.6], "optB88-vdW": [-4.16, 0.0, 3.7, 3.7, 3.6], "RPBE": [-1.48, 0.0, 3.7, 3.7, 3.6]}, {"step": "Ru(dmbd)(CO)3* → Ru(CH3C(CH)C(CH2)CH3)(CO)3* + H*", "rev-vdW-DF2": [-0.53, 0.3, 11.3, 11.6, 11.9], "r²SCAN+rVV10": [-0.51, 0.32, 11.1, 11.5, 11.8], "optB88-vdW": [-0.48, 0.36, 10.7, 11.1, 11.5], "RPBE": [-0.52, 0.31, 11.2, 11.6, 11.9], "bonds_at_the_saddle": "C–H 1.55 Å", "log10_prefactor": 14.3}, {"step": "Ru(CH3C(CH)C(CH2)CH3)(CO)3* → Ru(CO)3* + CH3C(CH)C(CH2)CH3*", "rev-vdW-DF2": [-0.28, 0.26, 9.6, 9.9, 10.2], "r²SCAN+rVV10": [-0.39, 0.19, 10.3, 10.5, 10.7], "optB88-vdW": [-0.14, 0.3, 9.0, 9.5, 9.8], "RPBE": [-0.14, 0.3, 9.1, 9.5, 9.9], "bonds_at_the_saddle": "Ru–C 2.91 Å", "log10_prefactor": 12.2}, {"step": "CH3C(CH)C(CH2)CH3* → CH3C(CH)C(CH)CH3* + H*", "rev-vdW-DF2": [-0.57, 0.3, 10.6, 11.0, 11.3], "r²SCAN+rVV10": [-0.65, 0.31, 10.4, 10.9, 11.2], "optB88-vdW": [-0.48, 0.33, 10.3, 10.8, 11.1], "RPBE": [-0.52, 0.28, 10.8, 11.2, 11.5], "bonds_at_the_saddle": "C–H 1.56 Å", "log10_prefactor": 13.7}, {"step": "CH3C(CH)C(CH)CH3* → CH3C(C)C(CH)CH3* + H*", "rev-vdW-DF2": [-0.65, 0.3, 10.9, 11.3, 11.6], "r²SCAN+rVV10": [-0.7, 0.3, 10.9, 11.3, 11.7], "optB88-vdW": [-0.59, 0.32, 10.7, 11.1, 11.5], "RPBE": [-0.66, 0.29, 11.0, 11.4, 11.7], "bonds_at_the_saddle": "C–H 1.59 Å", "log10_prefactor": 14.0}, {"step": "CH3C(C)C(CH)CH3* → CH3C(C)C(C)CH3* + H*", "rev-vdW-DF2": [-0.52, 0.43, 9.8, 10.4, 10.9], "r²SCAN+rVV10": [-0.61, 0.46, 9.5, 10.2, 10.7], "optB88-vdW": [-0.46, 0.44, 9.6, 10.3, 10.8], "RPBE": [-0.47, 0.4, 10.1, 10.7, 11.1], "bonds_at_the_saddle": "C–H 1.64 Å", "log10_prefactor": 14.2}, {"step": "CH3C(C)C(C)CH3* → CH3C(C)C(C)CH2* + H*", "rev-vdW-DF2": [0.09, 0.85, 4.7, 6.0, 7.0], "r²SCAN+rVV10": [0.02, 0.86, 4.7, 6.0, 7.0], "optB88-vdW": [0.19, 0.93, 3.9, 5.4, 6.4], "RPBE": [0.35, 0.97, 3.4, 5.0, 6.1], "bonds_at_the_saddle": "C–H 1.52 Å", "log10_prefactor": 13.5}, {"step": "CH3C(C)C(C)CH2* → CH3C(C)C(C)CH* + H*", "rev-vdW-DF2": [0.01, 0.69, 7.3, 8.4, 9.1], "r²SCAN+rVV10": [-0.06, 0.69, 7.3, 8.4, 9.1], "optB88-vdW": [0.14, 0.8, 6.1, 7.4, 8.3], "RPBE": [0.12, 0.79, 6.3, 7.5, 8.4], "bonds_at_the_saddle": "C–H 1.65 Å", "log10_prefactor": 14.4}, {"step": "CH3C(C)C(C)CH* → CH2C(C)C(C)CH* + H*", "rev-vdW-DF2": [-0.25, 0.52, 8.2, 8.9, 9.4], "r²SCAN+rVV10": [-0.32, 0.52, 8.2, 8.9, 9.5], "optB88-vdW": [-0.15, 0.62, 7.1, 8.0, 8.7], "RPBE": [-0.04, 0.72, 6.1, 7.2, 8.0], "bonds_at_the_saddle": "C–H 1.53 Å", "log10_prefactor": 13.5}, {"step": "CH2C(C)C(C)CH* → CH2CC* + CHCC*", "rev-vdW-DF2": [-0.16, 0.86, 5.0, 6.5, 7.6], "r²SCAN+rVV10": [-0.31, 0.87, 4.9, 6.4, 7.5], "optB88-vdW": [-0.21, 0.84, 5.1, 6.7, 7.7], "RPBE": [-0.28, 0.86, 5.0, 6.5, 7.6], "bonds_at_the_saddle": "C–C 2.05 Å", "log10_prefactor": 14.1}, {"step": "Ru(CO)3* → Ru(CO)2* + CO*", "rev-vdW-DF2": [-0.7, 0.04, 12.7, 12.8, 12.9], "r²SCAN+rVV10": [-0.81, 0.02, 13.0, 13.1, 13.1], "optB88-vdW": [-0.61, 0.0, 13.0, 13.1, 13.1], "RPBE": [-0.59, 0.0, 13.0, 13.1, 13.1], "bonds_at_the_saddle": "Ru–C 2.80 Å", "log10_prefactor": 13.2}, {"step": "Ru(CO)2* → Ru(CO)* + CO*", "rev-vdW-DF2": [-0.04, 0.39, 9.2, 9.9, 10.4], "r²SCAN+rVV10": [0.04, 0.43, 8.7, 9.5, 10.1], "optB88-vdW": [-0.06, 0.31, 9.9, 10.5, 11.0], "RPBE": [-0.16, 0.25, 10.6, 11.1, 11.4], "bonds_at_the_saddle": "Ru–C 3.05 Å", "log10_prefactor": 13.3}, {"step": "CH2CC* → CHCC* + H*", "rev-vdW-DF2": [-0.24, 0.49, 9.4, 10.1, 10.6], "r²SCAN+rVV10": [-0.31, 0.49, 9.4, 10.1, 10.6], "optB88-vdW": [-0.12, 0.59, 8.3, 9.2, 9.8], "RPBE": [-0.1, 0.61, 8.2, 9.1, 9.7], "bonds_at_the_saddle": "C–H 1.56 Å", "log10_prefactor": 14.4}, {"step": "Ru(CO)* → Ru* + CO*", "rev-vdW-DF2": [-0.08, 0.18, 10.7, 11.1, 11.4], "r²SCAN+rVV10": [-0.01, 0.2, 10.5, 10.9, 11.2], "optB88-vdW": [-0.09, 0.08, 11.8, 12.0, 12.1], "RPBE": [-0.09, 0.04, 12.2, 12.3, 12.4], "bonds_at_the_saddle": "Ru–C 2.91 Å", "log10_prefactor": 12.7}, {"step": "CO* → CO(g)", "times": "3", "rev-vdW-DF2": [2.19, 2.19, -6.9, -2.9, -0.2], "r²SCAN+rVV10": [2.37, 2.37, -8.8, -4.5, -1.5], "optB88-vdW": [2.07, 2.07, -5.6, -1.8, 0.7], "RPBE": [1.63, 1.63, -0.9, 2.0, 4.0], "log10_prefactor": 16.3}, {"step": "2 H* → H2*, with no saddle by assumption", "times": "4", "note": "Many starts of H2* fell apart as they relaxed on the learned potential PET-MAD, so the simulation lets it split and rejoin with no saddle, beside any path that has one. DFT didn't test that.", "reaction_energy_eV": {"rev-vdW-DF2": 0.81, "r²SCAN+rVV10": 0.92, "optB88-vdW": 0.74, "RPBE": 0.74}}, {"step": "H2* → H2(g)", "times": "4", "rev-vdW-DF2": [0.53, 0.53, 9.0, 9.9, 10.5], "r²SCAN+rVV10": [0.68, 0.68, 7.4, 8.6, 9.4], "optB88-vdW": [0.47, 0.47, 9.6, 10.4, 10.9], "RPBE": [0.32, 0.32, 11.3, 11.8, 12.1], "log10_prefactor": 14.6}, {"step": "Ru* → Ru(s)", "reaction_energy_eV": {"rev-vdW-DF2": -0.82, "r²SCAN+rVV10": -0.86, "optB88-vdW": -0.75, "RPBE": -0.7}}]}, {"dose": "NH3", "sum": "2 CHCC* + 6 NH3(g) → 6 HCN(g) + 7 H2(g)", "steps": [{"step": "CHCC* → CHC* + C*", "times": "2", "rev-vdW-DF2": [-0.85, 0.91, 3.7, 5.3, 6.5], "r²SCAN+rVV10": [-0.99, 0.87, 4.2, 5.7, 6.8], "optB88-vdW": [-0.73, 1.04, 2.4, 4.3, 5.6], "RPBE": [-0.79, 0.96, 3.2, 4.9, 6.1], "bonds_at_the_saddle": "C–C 1.82 Å", "log10_prefactor": 13.4}, {"step": "NH3(g) → NH3*", "times": "6", "rev-vdW-DF2": [-1.22, 0.0, 5.3, 5.2, 5.2], "r²SCAN+rVV10": [-1.32, 0.0, 5.3, 5.2, 5.2], "optB88-vdW": [-1.22, 0.0, 5.3, 5.2, 5.2], "RPBE": [-0.73, 0.0, 5.3, 5.2, 5.2]}, {"step": "CHC* → CH* + C*", "times": "2", "rev-vdW-DF2": [-1.05, 0.52, 7.7, 8.6, 9.2], "r²SCAN+rVV10": [-1.2, 0.52, 7.7, 8.6, 9.2], "optB88-vdW": [-0.97, 0.58, 7.0, 8.1, 8.8], "RPBE": [-0.96, 0.55, 7.3, 8.3, 9.0], "bonds_at_the_saddle": "C–C 1.92 Å", "log10_prefactor": 13.2}, {"step": "NH3* → NH2* + H*", "times": "6", "rev-vdW-DF2": [-0.46, 0.87, 4.3, 5.6, 6.5], "r²SCAN+rVV10": [-0.56, 0.86, 4.4, 5.7, 6.6], "optB88-vdW": [-0.41, 0.93, 3.6, 5.0, 6.1], "RPBE": [-0.27, 1.05, 2.3, 4.0, 5.2], "bonds_at_the_saddle": "N–H 1.40 Å", "log10_prefactor": 13.3}, {"step": "NH2* → NH* + H*", "times": "6", "rev-vdW-DF2": [-0.64, 0.71, 7.3, 8.4, 9.1], "r²SCAN+rVV10": [-0.74, 0.71, 7.3, 8.3, 9.1], "optB88-vdW": [-0.54, 0.81, 6.3, 7.5, 8.4], "RPBE": [-0.46, 0.83, 6.0, 7.3, 8.2], "bonds_at_the_saddle": "N–H 1.40 Å", "log10_prefactor": 14.6}, {"step": "CH* → C* + H*", "times": "2", "rev-vdW-DF2": [-0.12, 0.9, 5.1, 6.6, 7.6], "r²SCAN+rVV10": [-0.23, 0.88, 5.3, 6.8, 7.8], "optB88-vdW": [-0.03, 1.01, 4.0, 5.7, 6.8], "RPBE": [-0.03, 0.97, 4.4, 6.0, 7.1], "bonds_at_the_saddle": "C–H 1.47 Å", "log10_prefactor": 14.5}, {"step": "NH* → H* + N*", "times": "6", "rev-vdW-DF2": [-0.03, 1.23, 1.7, 3.8, 5.2], "r²SCAN+rVV10": [-0.09, 1.28, 1.2, 3.3, 4.8], "optB88-vdW": [0.03, 1.25, 1.4, 3.5, 5.0], "RPBE": [-0.01, 1.16, 2.4, 4.4, 5.7], "bonds_at_the_saddle": "N–H 1.52 Å", "log10_prefactor": 14.5}, {"step": "C* + N* → CN*", "times": "6", "rev-vdW-DF2": [0.94, 2.12, -9.3, -5.4, -2.7], "r²SCAN+rVV10": [1.04, 2.25, -10.7, -6.6, -3.6], "optB88-vdW": [0.81, 2.11, -9.2, -5.3, -2.6], "RPBE": [0.79, 2.06, -8.7, -4.9, -2.2], "bonds_at_the_saddle": "C–N 1.76 Å", "log10_prefactor": 13.2}, {"step": "CN* + H* → HCN*", "times": "6", "rev-vdW-DF2": [0.34, 0.84, 4.1, 5.6, 6.8], "r²SCAN+rVV10": [0.49, 0.92, 3.2, 5.0, 6.2], "optB88-vdW": [0.28, 0.84, 4.1, 5.7, 6.8], "RPBE": [0.34, 0.85, 4.0, 5.6, 6.7], "bonds_at_the_saddle": "C–H 1.44 Å", "log10_prefactor": 13.0}, {"step": "HCN* → HCN(g)", "times": "6", "rev-vdW-DF2": [2.44, 2.44, -8.7, -4.2, -1.1], "r²SCAN+rVV10": [2.66, 2.66, -11.1, -6.2, -2.8], "optB88-vdW": [2.3, 2.3, -7.2, -3.0, 0.0], "RPBE": [1.6, 1.6, 0.3, 3.2, 5.2], "log10_prefactor": 17.2}, {"step": "2 H* → H2*, with no saddle by assumption", "times": "7", "values": "as above"}, {"step": "H2* → H2(g)", "times": "7", "values": "as above"}]}]}, "competing_reactions": {"fastest_steps_of_each_reactant_and_ligand": {"Ru(dmbd)(CO)3*": [{"step": "Ru(dmbd)(CO)3* → Ru(dmbd)(CO)2* + CO*", "rev-vdW-DF2": [-0.62, 0.03, 12.5, 12.6, 12.6], "r²SCAN+rVV10": [-0.6, 0.03, 12.5, 12.5, 12.6], "optB88-vdW": [-0.59, 0.01, 12.7, 12.7, 12.7], "RPBE": [-0.86, 0.0, 13.0, 13.1, 13.1], "bonds_at_the_saddle": "Ru–C 2.38 Å", "log10_prefactor": 12.8}, {"step": "Ru(dmbd)(CO)3* → Ru(CH3C(CH)C(CH2)CH3)(CO)3* + H*", "values": "as above"}, {"step": "Ru(dmbd)(CO)3* → Ru(CO)3* + dmbd*", "note": "Its top isn't a converged saddle, but is held where a learned potential's was.", "rev-vdW-DF2": [-0.37, 0.6, 8.5, 9.6, 10.4], "r²SCAN+rVV10": [-0.34, 0.65, 8.0, 9.2, 10.0], "optB88-vdW": [-0.35, 0.55, 9.1, 10.1, 10.8], "RPBE": [-0.43, 0.56, 9.0, 10.0, 10.7], "log10_prefactor": 14.9}, {"step": "Ru(dmbd)(CO)3* → Ru(dmbd)(CO)3(g)", "rev-vdW-DF2": [4.44, 4.44, -27.5, -19.1, -13.3], "r²SCAN+rVV10": [5.17, 5.17, -35.3, -25.5, -18.7], "optB88-vdW": [4.16, 4.16, -24.6, -16.7, -11.2], "RPBE": [1.48, 1.48, 4.0, 6.9, 8.9], "log10_prefactor": 19.9}], "NH3*": [{"step": "NH3* → NH2* + H*", "values": "as above"}, {"step": "NH3* → NH3(g)", "rev-vdW-DF2": [1.22, 1.22, 3.1, 5.1, 6.5], "r²SCAN+rVV10": [1.32, 1.32, 2.0, 4.2, 5.7], "optB88-vdW": [1.22, 1.22, 3.1, 5.1, 6.5], "RPBE": [0.73, 0.73, 8.3, 9.4, 10.2], "log10_prefactor": 15.8}, {"step": "NH3* + O* → NH2* + OH*", "rev-vdW-DF2": [0.13, 0.96, 2.7, 4.3, 5.4], "r²SCAN+rVV10": [0.05, 0.97, 2.6, 4.2, 5.3], "optB88-vdW": [0.14, 0.94, 3.0, 4.5, 5.6], "RPBE": [0.33, 1.02, 2.2, 3.8, 5.0], "bonds_at_the_saddle": "N–H 1.50 Å, H–O 1.08 Å", "log10_prefactor": 12.7}], "dmbd*": [{"step": "dmbd* → CH3C(CH)C(CH2)CH3* + H*", "rev-vdW-DF2": [-0.45, 0.31, 11.8, 12.0, 12.2], "r²SCAN+rVV10": [-0.56, 0.27, 12.2, 12.4, 12.5], "optB88-vdW": [-0.27, 0.48, 9.9, 10.5, 11.0], "RPBE": [-0.24, 0.53, 9.4, 10.1, 10.6], "bonds_at_the_saddle": "C–H 1.57 Å", "log10_prefactor": 14.7}, {"step": "dmbd* → dmbd(g)", "rev-vdW-DF2": [2.74, 2.74, -10.8, -5.7, -2.1], "r²SCAN+rVV10": [3.13, 3.13, -14.9, -9.1, -5.0], "optB88-vdW": [2.61, 2.61, -9.3, -4.4, -1.1], "RPBE": [1.04, 1.04, 7.4, 9.3, 10.6], "log10_prefactor": 18.5}], "CO*": [{"step": "CO* → C* + O*", "rev-vdW-DF2": [-0.78, 1.51, -3.3, -0.5, 1.4], "r²SCAN+rVV10": [-0.95, 1.5, -3.2, -0.5, 1.4], "optB88-vdW": [-0.69, 1.59, -4.1, -1.3, 0.8], "RPBE": [-0.52, 1.73, -5.6, -2.5, -0.3], "bonds_at_the_saddle": "C–O 1.76 Å", "log10_prefactor": 12.7}, {"step": "CO* → CO(g)", "values": "as above"}]}, "the_precursor_alone": {"about": "One dose and purge of the precursor on the clean face at 400 °C, in rev-vdW-DF2's simulation.", "gases_given_off_less_taken_up_per_nm2": {"H2(g)": 11, "CO(g)": 8.2, "Ru(dmbd)(CO)3(g)": -2.7, "dmbd(g)": 0.11}, "left_on_each_nm2": {"CHCC*": 5.0, "C2*": 0.31}, "one_of_its_routes": "Ru(dmbd)(CO)3(g) → Ru(s) + 2 CHCC* + 3 CO(g) + 4 H2(g)", "steps": [{"step": "Ru(dmbd)(CO)3(g) → Ru(dmbd)(CO)3*", "values": "as above"}, {"step": "Ru(dmbd)(CO)3* → Ru(CH3C(CH)C(CH2)CH3)(CO)3* + H*", "values": "as above"}, {"step": "Ru(CH3C(CH)C(CH2)CH3)(CO)3* → Ru(CO)3* + CH3C(CH)C(CH2)CH3*", "values": "as above"}, {"step": "CH3C(CH)C(CH2)CH3* → CH3C(CH)C(CH)CH3* + H*", "values": "as above"}, {"step": "CH3C(CH)C(CH)CH3* → CH3C(C)C(CH)CH3* + H*", "values": "as above"}, {"step": "CH3C(C)C(CH)CH3* → CH3C(C)C(C)CH3* + H*", "values": "as above"}, {"step": "CH3C(C)C(C)CH3* → CH3C(C)C(C)CH2* + H*", "values": "as above"}, {"step": "CH3C(C)C(C)CH2* → CH3C(C)C(C)CH* + H*", "values": "as above"}, {"step": "CH3C(C)C(C)CH* → CH2C(C)C(C)CH* + H*", "values": "as above"}, {"step": "CH2C(C)C(C)CH* → CH2CC* + CHCC*", "values": "as above"}, {"step": "Ru(CO)3* → Ru(CO)2* + CO*", "values": "as above"}, {"step": "Ru(CO)2* → Ru(CO)* + CO*", "values": "as above"}, {"step": "CH2CC* → CHCC* + H*", "values": "as above"}, {"step": "Ru(CO)* → Ru* + CO*", "values": "as above"}, {"step": "CO* → CO(g)", "times": "3", "values": "as above"}, {"step": "2 H* → H2*, with no saddle by assumption", "times": "4", "values": "as above"}, {"step": "H2* → H2(g)", "times": "4", "values": "as above"}, {"step": "Ru* → Ru(s)", "values": "as above"}]}, "by_thermodynamics": {"about": "Each reactant's most favourable overall reaction by itself or with the film, whatever its rate, among the calculated solids and this network's gases, by rev-vdW-DF2's free energy at 300 °C.", "Ru(dmbd)(CO)3": {"reaction": "Ru(dmbd)(CO)3(g) → Ru(s) + 5 C(s) + 3/2 CO2(g) + 5/2 CH4(g)", "electronic energy, and free energy at 200, 300 and 400 °C with each gas at 1 bar, in eV": {"rev-vdW-DF2": [-3.3, -4.96, -5.27, -5.58], "r²SCAN+rVV10": [-3.36, -5.02, -5.33, -5.63], "optB88-vdW": [-3.24, -4.9, -5.21, -5.51], "RPBE": [-2.76, -4.42, -4.73, -5.03]}, "agreement": "The functionals agree on the sign at 300 °C, where they differ by up to 0.60 eV, or 12% of its mean size."}, "NH3": {"reaction": "NH3(g) → 3/2 H2(g) + 1/2 N2(g)", "electronic energy, and free energy at 200, 300 and 400 °C with each gas at 1 bar, in eV": {"rev-vdW-DF2": [0.84, -0.01, -0.12, -0.24], "r²SCAN+rVV10": [0.99, 0.14, 0.03, -0.09], "optB88-vdW": [0.77, -0.08, -0.19, -0.31], "RPBE": [0.8, -0.05, -0.16, -0.28]}, "agreement": "The functionals disagree on the sign at 300 °C, where they differ by up to 0.22 eV, or 176% of its mean size."}}, "decomposition_in_the_gas": {"method": "Single points in Gaussian bases in our DFT code, on PBE0-D3(BJ) structures, for the single steps that a search with the learned potential OrbMol-v2 found likeliest. Saddles have transition-state theory's rates, and bonds that break without one a ceiling, from rejoining at every collision. The rates are for 10 Pa of the vapour in 100 Pa of N2, and are forward ones alone, so less is lost where the products rejoin. Surfaces, chains and routes of several steps aren't counted, and can be far faster. Against 5 measured rates of silanes' and aluminium alkyls' eliminations at high pressure, the rates were off by a mean factor of 18.1 in ωB97M-V, 19.8 in PBE0-D3(BJ) and 86.0 in r²SCAN-D4. As free-energy barriers, in ωB97M-V, 8 differences between them of over 0.2 eV (0.68 on average) were 29% off, and 100% had the right sign. So ωB97M-V missed our pass mark (tenfold, with differences under 50% off and 85% right in sign). No transition metal's rate was checked, nor the slowing at low pressure. These rates aren't in the simulation.", "Ru(dmbd)(CO)3": {"fastest_at_400_°C": "Ru(dmbd)(CO)3 → Ru(dmbd)(CO)2 + CO", "log10 of a ceiling on the calculated channels' forward rate per second at 200, 300 and 400 °C": {"ωB97M-V": [0.7, 3.8, 5.8], "PBE0-D3(BJ)": [-1.4, 2.1, 4.5], "r²SCAN-D4": [-1.9, 1.7, 4.2], "ωB97M(2)": [-1.0, 2.4, 4.8], "CCSD(T)": [0.2, 3.4, 5.5]}}, "NH3": {"fastest_at_400_°C": "NH3 → NH2 + H", "log10 of a ceiling on the calculated channels' forward rate per second at 200, 300 and 400 °C": {"ωB97M-V": [-38.2, -29.6, -23.6], "PBE0-D3(BJ)": [-36.8, -28.6, -22.7], "r²SCAN-D4": [-36.3, -28.1, -22.3], "ωB97M(2)": [-38.4, -29.8, -23.8], "CCSD(T)": [-37.9, -29.4, -23.5]}}}}, "simulated_growth": {"about": "Simulated every 25 °C. Growth is the metal's atoms a nm² in the last cycle, and counts from 0.15. It's unlimited, as in chemical vapour deposition, if it's over 30 or if a dose of the precursor by itself still deposits over a quarter as much after 200 to 1,900 s of it, on the shared steps, which lack any traps or routes that this cycle's add. That deposit may then still be changing, by tenfold or more. What one reactant deposits otherwise is named at about that share, and etching is a net loss of the metal. Such rates assume an endless supply of gas. Self-limited growth needn't be saturated, since the cycle may clear the residues that stop a reactant by itself. A window is where growth is self-limited, the metal's share of the deposit is within 9 at.% of the film's, the precursor doesn't go on depositing with its residues, and no foreign solid is named. One is named only if it's favoured at the end of every dose (in unlimited growth, of the precursor's), among the elements and the incomplete set of compounds, nearly all binary, that were calculated. The face also has to hold over one atom a nm² of each of its foreign elements, even if only in whole ligands, so a solid may be favoured within a window too. Of several, the one that gains most for each of its atoms is named, though another may be more stable. All four functionals put every checked deposition from a halide, a carbonyl or RuO4 too far uphill, by about half of its enthalpy's mean size, so a lack of growth, or etching, may be false even where they agree.", "doubt": "As the precursor lands, a ligand already lets go of much of its hold on the metal, so its binding includes that, and its first barriers aren't those of the whole molecule. Whether a search finds such a form is partly chance, and can make similar precursors' binding differ by over 2 eV. The precursor's carbon has no sink in the model's main runs, so any that stays shuts the face, and limits the growth by assumption. A lack of deposition by the precursor alone, or a window's upper end, is therefore no sign that it's stable. In the other limit, if its carbon can also become graphite with no barrier, which may be too easy, the precursor alone first goes on depositing at 275 °C in rev-vdW-DF2. Only bare C atoms and chains become graphite, so any other fragments can jam the face, and delay that by over 100 K. Whether rev-vdW-DF2 has a window rests on which adsorbates are assumed to crowd each other.", "rev-vdW-DF2": {"outcomes": {"50 to 325 °C": "no growth of Ru, with solid C favoured", "350 °C": "self-limited growth, with solid C favoured", "375 to 650 °C": "self-limited growth"}, "°C": [100, 150, 200, 250, 300, 350, 400], "Ru in a cycle": [0, 0, 0, 0, 0, 2.0, 2.1], "Ru from the precursor alone, with no sink for its carbon": [0, 0, 0, 0, 0, 0, 0], "Ru from the precursor alone, if its residues can form solids, and its carbon graphite, with no barrier": [0, 0, 0, 0.0083, 2.7, 3.6, 15], "C left in broken ligands by its first dose": [10, 16, 16, 16, 16, 16, 16], "at_325_°C_where_the_cycles_give_no_growth": {"left_on_each_nm2": {"N*": 7.1, "CHCC*": 5.2, "C2*": 0.069}, "most_limiting_step": "C* + N* → CN*, in the dose and purge of NH3. Its barrier on the bare face is 2.12 eV. Made ten times faster both ways, it raises the growth a few cycles later from 0.017 to 2.2, the most of 26 tried that pile up no residue. Over the last 20 of 200 more cycles the mean growth is 2.2 with that haste, and 0.017 without."}}, "r²SCAN+rVV10": {"outcomes": {"50 to 350 °C": "no growth of Ru, with solid C favoured", "375 °C": "self-limited growth, with solid C favoured", "400 to 650 °C": "self-limited growth"}, "°C": [100, 150, 200, 250, 300, 350, 400], "Ru in a cycle": [0, 0, 0, 0, 0, 0.15, 2.0], "Ru from the precursor alone, with no sink for its carbon": [0.0064, 0, 0, 0, 0, 0, 0], "Ru from the precursor alone, if its residues can form solids, and its carbon graphite, with no barrier": [0.0064, 0, 0, 0, 2.7, 3.0, 7.4], "C left in broken ligands by its first dose": [9.1, 13, 16, 16, 16, 16, 16], "at_350_°C_where_the_cycles_give_no_growth": {"left_on_each_nm2": {"N*": 8.1, "CHCC*": 4.8, "C*": 0.36, "CN*": 0.089}, "most_limiting_step": "C* + N* → CN*, in the dose and purge of NH3. Its barrier on the bare face is 2.25 eV. Made ten times faster both ways, it raises the growth a few cycles later from 0.15 to 2.3, the most of 26 tried that pile up no residue. Over the last 20 of 200 more cycles the mean growth is 2.3 with that haste, and 0.15 without."}}, "optB88-vdW": {"outcomes": {"50 to 350 °C": "no growth of Ru, with solid C favoured", "375 °C": "self-limited growth, with solid C favoured", "400 to 650 °C": "self-limited growth"}, "°C": [100, 150, 200, 250, 300, 350, 400], "Ru in a cycle": [0, 0, 0, 0, 0, 0.011, 2.6], "Ru from the precursor alone, with no sink for its carbon": [0, 0, 0, 0, 0, 0, 0], "Ru from the precursor alone, if its residues can form solids, and its carbon graphite, with no barrier": [0, 0, 0, 0, 2.8, 3.0, 6.7], "C left in broken ligands by its first dose": [9.3, 16, 16, 16, 16, 16, 16], "at_350_°C_where_the_cycles_give_no_growth": {"left_on_each_nm2": {"N*": 5.3, "CHCC*": 5.2, "C2*": 0.076}, "most_limiting_step": "C* + N* → CN*, in the dose and purge of NH3. Its barrier on the bare face is 2.11 eV. Made ten times faster both ways, it raises the growth a few cycles later from 0.011 to 2.4, the most of 31 tried that pile up no residue. Over the last 20 of 200 more cycles the mean growth is 2.4 with that haste, and 0.011 without."}}, "RPBE": {"outcomes": {"50 to 325 °C": "no growth of Ru, with solid C favoured", "350 to 450 °C": "no growth of Ru", "475 to 650 °C": "self-limited growth"}, "°C": [100, 150, 200, 250, 300, 350, 400], "Ru in a cycle": [0, 0, 0, 0, 0, 0.044, 0.065], "Ru from the precursor alone, with no sink for its carbon": [0, 0, 0, 0, 0, 0, 0], "Ru from the precursor alone, if its residues can form solids, and its carbon graphite, with no barrier": [0, 0, 0.49, 5.5, 170, 100, 30], "C left in broken ligands by its first dose": [12, 16, 16, 14, 11, 6.5, 4.5], "at_400_°C_where_the_cycles_give_no_growth": {"left_on_each_nm2": {"C*": 4.1, "N*": 4.0}, "most_limiting_step": "NH3* → NH2* + H*, in the dose and purge of NH3. Its barrier on the bare face is 1.05 eV. Made ten times faster both ways, it raises the growth a few cycles later from 0.065 to 0.15, the most of 33 tried that pile up no residue. Over the last 20 of 200 more cycles the mean growth is 0.15 with that haste, and 0.065 without."}}, "rev-vdW-DF2, if every adsorbate crowds every other": {"50 to 650 °C": "no growth of Ru, with solid C favoured"}}, "one_simulated_cycle": {"about": "Cycle 3 of rev-vdW-DF2's simulation at 400 °C, on each nm². Only the largest amounts are given.", "doses": [{"dose": "Ru(dmbd)(CO)3", "gases_given_off_less_taken_up": {"H2(g)": 7.2, "CO(g)": 6.3, "Ru(dmbd)(CO)3(g)": -2.1, "dmbd(g)": 0.16, "N2(g)": 0.15, "HCN(g)": 0.013}, "left_after_its_purge": {"CHCC*": 5.0, "N*": 4.3, "C2*": 0.32}}, {"dose": "NH3", "gases_given_off_less_taken_up": {"H2(g)": 590, "NH3(g)": -390, "N2(g)": 190, "HCN(g)": 12}, "left_after_its_purge": {"N*": 4.6, "C*": 4.2}}]}, "simulated_window_up_to_400_°C": {"rev-vdW-DF2": "375 to 400 °C", "r²SCAN+rVV10": "400 °C", "optB88-vdW": "400 °C", "RPBE": "none", "agreement": "The functionals disagree on whether there is one.", "rev-vdW-DF2, if every adsorbate crowds every other": "none", "what the precursor's own deposition leaves of each window if its carbon can also become graphite with no barrier": {"rev-vdW-DF2": "none", "r²SCAN+rVV10": "none", "optB88-vdW": "none"}, "caveat": "Within rev-vdW-DF2's window, a long dose of the precursor by itself favours solid C. It might go on decomposing on that solid, which the model can't show, so a real window may end far lower.", "solids_within_a_cycle": "At 400 °C rev-vdW-DF2 favours solid C after Ru(dmbd)(CO)3, by 0.88 eV an atom. The model keeps such atoms on top, for another dose to remove, so a real film may be less pure, or that solid.", "self-limited growth, without the window's other conditions": {"rev-vdW-DF2": "350 to 400 °C", "r²SCAN+rVV10": "375 to 400 °C", "optB88-vdW": "375 to 400 °C", "RPBE": "none"}}}